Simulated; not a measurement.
{"formula": "Rb2LaF6", "space_group": "P-62m", "property": "relaxed structure and formation energy", "method": {"name": "r²SCAN", "program": "dft", "known_error": "On oxides and halides in our tests, it missed measured formation enthalpies by 0.07 eV per atom and volumes by 1% on average. Its competing phases and elements may have used any of our builds. Put on one zero, their energies agreed within 0.13 meV per atom in nine of ten, but about one magnetic run in fifty ended in another state."}, "notes": ["A learned potential took the relaxation's first steps, and DFT finished it. No distortion of lower symmetry was looked for, except any that an order of spins or orbitals brings, so the crystal may be unstable against one.", "The hull is built from a list of measured and predicted phases of these elements, in the same method. Most of those were relaxed by a learned potential and then loosely by DFT, which in a few left the potential's cell as it was.", "The states at the Fermi level are averaged over about 0.1 eV.", "A label such as F1 counts that element's sites, in the structure's order.", "The formation energy is relative to bcc Rb, double hcp La and F₂ molecules.", "r²SCAN can give a metal moments that are too large, or that the real one lacks, and can choose the wrong order."], "caution": "Some of these results are doubtful; see the notes after them.", "values": {"formation_energy_eV_per_atom": -3.282, "energy_above_hull_meV_per_atom": 68, "cohesive_energy_eV_per_atom": 4.47, "band_gap_eV": 0.0, "states_at_fermi_level_per_eV_per_atom": 1.03, "unenhanced_sommerfeld_coefficient_mJ_per_K2_per_mol_of_atoms": 2.43, "density_g_per_cm3": 4.38, "volume_Å3_per_atom": 17.87, "magnetic_order": "ferromagnetic", "kind_of_order_is_decided_in_this_method": false, "net_moment_μB_per_formula_unit": 1.0, "dimensions_of_bonding": 3, "is_polar": false, "nearest_neighbours_Å": {"La–F": 2.42, "Rb–F": 2.77}, "neighbours": {"Rb": "9 F (3 at 2.77 and 6 at 2.97 Å)", "La": "9 F (3 at 2.42 and 6 at 2.48 Å) [LaF₉ tricapped trigonal prism]", "F1": "2 La at 2.48 Å (101° apart) and 2 Rb at 2.77 Å", "F2": "1 La at 2.42 Å and 4 Rb at 2.97 Å"}, "shortest_distances_of_other_pairs_Å": {"Rb–Rb": 3.83, "La–La": 3.83}, "lowest_mixture_of_other_formulas": [{"formula": "RbLaF4", "space_group": "Pnma", "share_of_atoms": 0.667, "formation_energy_eV_per_atom": -4.007, "structure_is_from": "the Materials Project"}, {"formula": "RbF2", "space_group": "I4/mmm", "share_of_atoms": 0.333, "formation_energy_eV_per_atom": -2.038, "structure_is_from": "Alexandria"}], "energy_above_that_mixture_meV_per_atom": 68}, "structure": {"cell": {"a": 6.96, "c": 3.835}, "sites": [["Rb", "2c", "1/3", "2/3", 0], ["La", "1b", 0, 0, 0.5], ["F", "3f", 0.2265, 0, 0], ["F", "3g", 0.6521, 0, 0.5]], "relaxed_in": "r²SCAN", "before_relaxation": {"source": "a calculated one from the Alexandria database", "space_group": "P-62m", "cell": {"a": 7.053, "c": 3.892}, "sites": [["Rb", "2c", "1/3", "2/3", 0], ["La", "1b", 0, 0, 0.5], ["F", "3f", 0.2243, 0, 0], ["F", "3g", 0.6571, 0, 0.5]]}}, "notes_on_the_results": {"notes": ["Through its 9 F, La shares faces with 2 La. That count leaves out Rb.", "Another structure of this formula, one built by analogy with a form of Rb₂TbF₆, in space group C2/c, lies 15 meV per atom below the crystal. That structure has a formation energy of −3.298 eV per atom and 18.3 Å³ per atom, and is listed with 18 atoms in its primitive cell. On its own mesh of k-points, that structure's gap is 1.3 eV in r²SCAN (a full calculation may find another magnetic order, and a gap that differs by about 1 eV).", "The magnetic order is undecided, since the lowest states are too close to rank with confidence.", "The crystal's carriers and moments are those of holes in its anions' p bands. A functional without exact exchange spreads such holes too far, and so can a hybrid on the same symmetric structure. A real crystal would probably trap them, on single anions or in bonds between two, and not be a magnetic metal."]}, "run_times": {"relaxation_and_ground_state": ["The learned potential PET-MAD, first guess at the structure, which DFT may not use (9 atoms): 10 s on 4 vCPUs (AMD EPYC).", "r²SCAN single point, 9 runs: from 12 s (9 atoms, 200 k-points, light settings) to 51 s (9 atoms, 768 k-points, spin-polarised) on 4 vCPUs (Intel Xeon), summing to 4.3 min.", "r²SCAN single point, 7 runs (spin-polarised): from 9 s (36 atoms, 50 k-points, light settings) to 72 s (18 atoms, 384 k-points) on 16 vCPUs, summing to 3.6 min.", "r²SCAN relaxation, 6 runs (spin-polarised): from 13 s (9 atoms, 360 k-points, 6 steps) to 90 s (18 atoms, 384 k-points, 6 steps) on 16 vCPUs, summing to 5.8 min.", "r²SCAN single point with band energies, 2 runs (9 atoms, 768 k-points, spin-polarised): 14 s (bands at 22 k-points) and 33 s (bands at 144 k-points) on 16 vCPUs (Intel Xeon).", "Together these used 3.0 vCPU-hours."]}}